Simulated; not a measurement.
{"material": "amorphous Si₅₂Mg₄₈ oxide", "family": "silicate glasses and oxynitrides", "design": {"base": "Si", "second": "Mg", "second_percent": 48, "third": null, "third_percent": 0, "fourth": null, "fourth_percent": 0, "nitrogen": 0}, "nominal_atomic_percent": {"Mg": 19.05, "O": 60.32, "Si": 20.63}, "method": "The learned potential PET-MAD-S 1.6 cooled 6 melts of about 100 atoms (starting temperature 3400 to 4000 K) at 75 to 88 K/ps, with its pressure corrected to DFT's, to 45% of their starting temperature, and then to 300 K in a few ps. r²SCAN+rVV10 then relaxed each glass's atoms and volume at 0 K. Springs kept the hot anions from pairing. So fast a quench leaves more disorder than a real glass has, and the composition may really crystallise or unmix. VASP then calculated the cells in r²SCAN+rVV10 at one k-point, without spin. A cell counts as relaxed if no force is over 0.15 eV/Å. A learned potential proposes how the ions follow a strain or a field, and directions in which it slides are pinned. That can leave one cell's modulus a fifth too high. The moduli are Voigt's averages, an upper bound. Neighbours are counted within 1.32 times the cation's usual distance to its three nearest anions, and their means are over the cations. The mean bond length averages each kind of bond's median. The formation energy is from the elements' crystals and molecules, whose runs had their own cutoff and k-meshes, with no correction. The electrons' responses are plain r²SCAN's. The spectrum is of independent electrons on a finer mesh, with the empty bands raised by HSE06's shift. Tauc's line is fitted where α is 30,000 to 200,000 per cm, and no gap is given where it ends well below the cells' lowest transitions. The index is at 633 nm, from ε∞ in a finite field, with that spectrum's dispersion.", "check_against_measurements": {"summary": "Against measurements on dense films and bulk glasses of oxides and oxynitrides, this method's mean error, and its root-mean-square error in a change, were: density 1% low and 5% (45 cases); Young's modulus 18% low and 21% (29 cases); index 1% high and 3% (34 cases); dielectric constant κ 3% low and 37% (76 cases); Tauc gap 13% low and 23% (31 cases, and 1 with no value). Over amorphous materials of all sorts, they were 1% high and 2% for 50 bond lengths, and 1% high and 13% for 53 coordination numbers. No formation energy or thermal conductivity was compared.", "properties": {"density": {"bar": "met", "least_change_taken_as_resolved": "12%"}, "Young's modulus": {"bar": "missed, with an error in a change of 21% (23% among films), against a bar of 11% and 64% for predicting no change", "least_change_taken_as_resolved": "26%"}, "refractive index": {"bar": "missed, with an error in a change of 4.1% among films, against a bar of 3.5% and 19% for predicting no change", "least_change_taken_as_resolved": "7%"}, "dielectric constant κ": {"bar": "missed, with an error in a change of 37% (45% among films), against a bar of 15% and 90% for predicting no change", "least_change_taken_as_resolved": "57%"}, "Tauc gap": {"bar": "missed, with an error in a change of 23%, against a bar of 9% and 39% for predicting no change", "least_change_taken_as_resolved": "26%"}, "mean bond length": {"bar": "missed, with an error in a change of 2.7% among films, against a bar of 2% and 22% for predicting no change", "least_change_taken_as_resolved": "4%"}, "mean coordination number": {"bar": "missed, with an error in a change of 13% (15% among films), against a bar of 10% and 69% for predicting no change", "least_change_taken_as_resolved": "17%"}}}, "density_g_per_cm3": {"mean": 2.769, "standard_error": 0.032, "cells": 6}, "youngs_modulus_gpa": {"mean": 97.342, "standard_error": 1.485, "cells": 6}, "refractive_index": {"mean": 1.584, "standard_error": 0.009, "cells": 4}, "static_dielectric_constant": {"mean": 6.754, "standard_error": 0.375, "cells": 4}, "tauc_gap_ev": {"mean": 5.829, "standard_error": 0.034, "cells": 4}, "mean_coordination": {"mean": 4.42, "standard_error": 0.027, "cells": 6}, "mean_bond_length_angstrom": {"mean": 1.838, "standard_error": 0.005, "cells": 6}, "formation_energy_ev_per_atom": {"mean": -2.987, "standard_error": 0.003, "cells": 6}, "reuss_lower_bound_on_youngs_modulus_gpa": 87.58, "neighbours": {"Mg": {"O": {"number": 4.851, "median_distance_angstrom": 2.028}}, "O": {"Mg": {"number": 1.528, "median_distance_angstrom": 2.028}, "Si": {"number": 1.378, "median_distance_angstrom": 1.627}}, "Si": {"O": {"number": 4.024, "median_distance_angstrom": 1.627}}}, "spectrum": {"note": "Near and below the gap it includes the defect states that so fast a quench leaves.", "photon_energy_ev": [4.8, 5.3, 5.8, 6.3, 6.8, 7.3, 7.8, 8.3, 8.8], "epsilon_2": [0.0, 0.0, 0.006, 0.049, 0.134, 0.264, 0.433, 0.607, 0.845]}, "notes_on_the_results": {"remarks": ["HSE06's highest filled and lowest empty levels at Γ, which may be a defect's, lie 5.65, 5.74, 5.47, 5.52 eV apart in the cells. It puts the six levels on each side of the gap 1.15 eV further apart, on average, than r²SCAN does.", "Tauc's line is fitted to the cells' mean r²SCAN spectrum of independent electrons, raised by that much, where α is 30,000 to 200,000 cm⁻¹. α first reaches 10,000 cm⁻¹ at 6.35 eV and 100,000 cm⁻¹ at 7.90 eV.", "The cells' own indices are 1.580, 1.587, 1.561, 1.607, and those cells' mean density is 2.751 g/cm³."]}, "run_times": ["melt and quench on the learned potential PET-MAD-S 1.6 (with VASP's single points, to correct its pressure), 6 runs (98 to 101 atoms): 5,096 to 6,562 s each on 4 vCPUs (AMD EPYC).", "r²SCAN+rVV10 relaxation in VASP, 6 runs (98 to 101 atoms): 242 to 387 s each on 16 vCPUs (AMD EPYC, Intel Xeon).", "r²SCAN response to a field in VASP, 4 runs (98 to 101 atoms): 448 to 1,025 s each on 16 vCPUs (AMD EPYC, Intel Xeon).", "r²SCAN+rVV10 force constants in VASP, 4 runs (98 to 101 atoms): 488 to 610 s each on 16 vCPUs (AMD EPYC).", "r²SCAN+rVV10 elastic constants in VASP, 6 runs (98 to 101 atoms): 604 to 2,092 s each on 16 vCPUs (AMD EPYC, Intel Xeon).", "HSE06 levels in VASP, 4 runs (98 to 101 atoms): 79 to 141 s each on 16 vCPUs (AMD EPYC, Intel Xeon).", "r²SCAN optical spectrum in VASP, 4 runs (98 to 101 atoms): 276 to 637 s each on 16 vCPUs (AMD EPYC, Intel Xeon).", "r²SCAN response to a field in VASP (again, by damped steps, as the Born charges had missed their sum rule) (101 atoms): 1,503 s on 16 vCPUs (AMD EPYC)."]}